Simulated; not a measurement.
{"formula": "Cs2PdSe8", "space_group": "I4_1/acd", "property": "effective masses", "method": {"name": "r²SCAN+rVV10 without spin–orbit coupling or phonons, as the bare bands' conductivity masses, averaged over each edge's carriers at 300 K", "program": "The DFT code and BoltzTraP2 26.3.1", "known_error": "In our tests against HSE06 with spin–orbit coupling, r²SCAN's mean masses were 8% off for the electrons of 12 semiconductors and 13% off for the holes of nine, which were mostly too light."}, "notes": ["A carrier's mass is the harmonic mean over directions.", "The distance to the next band is the least at one k-point, among the states within 0.1 eV of the edge.", "Spin–orbit coupling splits a degenerate valence top, and can make the holes' density-of-states mass lighter.", "Coordinates of k are in the reciprocal axes of the conventional cell.", "The remaining notes are on the crystal's structure and ground state.", "The gap in r²SCAN+rVV10 is typically 20 to 30% too narrow, by our tests."], "structure": {"origin_choice": 2, "cell": {"a": 15.015, "c": 12.819}, "sites": [["Cs", "16f", 0.1164, 0.3664, 0.125], ["Pd", "8a", 0, 0.25, 0.375], ["Se", "32g", 0.0295, 0.0902, 0.8856], ["Se", "32g", 0.0953, 0.0031, 0.343]], "relaxed_in": "r²SCAN+rVV10", "starting_structure": "a calculated one from the Materials Project"}, "values": {"electron_mass_mₑ": 1.1, "electron_masses_by_direction_mₑ": {"in the ab plane": 1.4, "along c": 0.7}, "electron_density_of_states_mass_mₑ": 1.6, "effective_density_of_conduction_states_at_300_K_per_cm3": 5.3e+19, "conduction_bottom_at": "near k = (1, 0, 0.07)", "distance_to_the_next_conduction_band_eV": 0.0, "hole_mass_mₑ": 1.9, "hole_masses_by_direction_mₑ": {"in the ab plane": 1.6, "along c": 3.1}, "hole_density_of_states_mass_mₑ": 3.4, "effective_density_of_valence_states_at_300_K_per_cm3": 1.6e+20, "valence_top_at": "near k = (1, 0, 0.07)", "distance_to_the_next_valence_band_eV": 0.0}, "ground_state": {"method": "r²SCAN+rVV10", "program": "dft", "energy_above_hull_meV_per_atom": 0, "magnetic_order": "none"}, "notes_on_the_results": {"notes": ["Two bands meet at the valence top, to within 5 meV."]}, "run_times": {"this_property": ["r²SCAN+rVV10 single point with band energies, 7 runs (44 atoms, 2×2×2 k-mesh): from 14 s (bands at 1 k-point) to 5.0 min (bands at 320 k-points) on 16 vCPUs, summing to 18 min.", "BoltzTraP2, band interpolation and Boltzmann transport (44 atoms, 14 bands, 324 irreducible k-points): 4 s on 4 vCPUs (AMD EPYC).", "Together these used 4.9 vCPU-hours."]}}